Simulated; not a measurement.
{"material": "amorphous Lu₀.₉Ca₀.₁O₁.₄₅ on 4H-SiC", "family": "amorphous insulators on GaN and silicon carbide", "design": {"channel": "4H-SiC", "host": "Lu", "guest": "Ca", "share": 0.1, "nitrogen": 0}, "what": "one cell of amorphous Lu₀.₉Ca₀.₁O₁.₄₅", "formula": "Ca4Lu36O58", "method": "Quenched from the melt with the learned potential PET-MAD, which also gave the vibrations, and relaxed with its cell in r²SCAN (our DFT code). The gap with vibrations is from one snapshot, so its difference from the gap at rest is noisy. A gap is at Γ. It passes over one filled level for every 20 anions, and up to as many empty ones that are spread over fewer than ten atoms. The optical permittivity is from r²SCAN in VASP.", "check_against_measurements": {"summary": "Barriers for holes were compared with 18 photoemission values from three groups, mostly of simple oxides on GaN. A change of insulator within one group's values was 0.63 eV off, against 1.03 eV for predicting no change, but among the metal oxides alone it was hardly better than predicting no change. Barriers for electrons failed the same check (1.6 eV off, no better than no change), and oxynitrides, the interface's own dipole and the other properties are unchecked.", "properties": {"barrier for holes": {"bar": "missed, with an error in a change of 0.63 eV, where 0.5 was allowed and predicting no change gives 1.03", "least_change_taken_as_resolved": "0.65 eV"}}, "failed": {"barrier for electrons": "an error in a change of 1.63 eV, against a bar of 0.50 and 1.60 for predicting no change"}}, "known_limit": "Against 12 measured cases on GaN and SiC, ten of this method's conduction edges were within about 0.8 eV, as often high as low. MgO's was about 3 eV too low, and that of an oxide of Al and Ti 1.5 eV too high. So a change in the barrier for electrons between insulators was no better than predicting none.", "caveats": ["By our own rule, a cell is partly crystallised if its cations' strongest Bragg peak is over half a perfect crystal's. Glassy ones have 0.15 to 0.4 of it, and some lie between.", "The hybrid's gaps of these glasses can miss those of real films by about 2 eV either way. Silica's is 9.9 eV against a measured 8.9 (Afanas'ev and Stesmans, 2000), and MgO's barriers on GaN are 2.3 eV for holes and 0.1 for electrons, against a measured 1.2 and 2.8 (Supardan and colleagues, 2019)."], "quench_ps": 14.7, "partly_crystallised": false, "density_g_cm3": 8.298, "optical_permittivity_zz": 3.483, "gap_ev": {"r2scan": 3.465, "hse06": 4.674, "dielectric_dependent_pbe0": 5.748, "dielectric_dependent_pbe0_with_vibrations": 5.788}, "cations": {"Ca": {"anions_around": 5.0, "median_bond_angstrom": 2.312}, "Lu": {"anions_around": 5.583, "median_bond_angstrom": 2.21}}, "largest_force_left_ev_angstrom": 0.036, "structure_from_learned_potential": {"lattice_angstrom": [[11.358, 0.0, 0.0], [0.0, 11.358, 0.0], [0.0, 0.0, 11.358]], "sites_fractional": [["O", 0.5152, 0.5701, 0.4397], ["Lu", 0.9923, 0.2799, 0.2394], ["Lu", 0.4545, 0.3783, 0.4339], ["O", 0.1091, 0.1676, 0.3397], ["Lu", 0.4123, 0.0616, 0.9592], ["Lu", 0.5474, 0.5789, 0.2617], ["O", 0.7331, 0.8756, 0.2088], ["O", 0.8377, 0.5089, 0.8211], ["Lu", 0.7695, 0.0524, 0.2429], ["O", 0.0464, 0.457, 0.255], ["O", 0.1468, 0.8336, 0.688], ["O", 0.3784, 0.9921, 0.6145], ["O", 0.175, 0.9183, 0.3869], ["O", 0.3972, 0.2108, 0.5092], ["Lu", 0.9558, 0.1702, 0.6872], ["Lu", 0.8797, 0.5609, 0.1825], ["O", 0.4754, 0.2264, 0.0302], ["O", 0.7514, 0.2694, 0.8703], ["O", 0.4609, 0.8789, 0.3877], ["Lu", 0.9777, 0.45, 0.6648], ["Lu", 0.2064, 0.2401, 0.4865], ["Lu", 0.1548, 0.7481, 0.3003], ["O", 0.0022, 0.5126, 0.0235], ["O", 0.8764, 0.5846, 0.5699], ["O", 0.5099, 0.3926, 0.2387], ["Lu", 0.1996, 0.8635, 0.9991], ["O", 0.0726, 0.5974, 0.7456], ["O", 0.6225, 0.1422, 0.33], ["O", 0.8394, 0.3145, 0.6273], ["Lu", 0.6981, 0.3822, 0.7314], ["O", 0.5453, 0.0538, 0.8235], ["Lu", 0.3677, 0.2719, 0.1771], ["O", 0.6614, 0.8122, 0.6422], ["Lu", 0.673, 0.2942, 0.1844], ["O", 0.6207, 0.0919, 0.567], ["O", 0.2853, 0.3443, 0.3355], ["O", 0.7264, 0.5699, 0.3003], ["Lu", 0.893, 0.3626, 0.9537], ["Ca", 0.4282, 0.6707, 0.9619], ["O", 0.2566, 0.5973, 0.2534], ["Lu", 0.9071, 0.8456, 0.1352], ["Lu", 0.763, 0.9576, 0.5971], ["Lu", 0.2187, 0.0049, 0.7201], ["O", 0.0218, 0.8263, 0.9798], ["Lu", 0.2344, 0.6823, 0.7777], ["Lu", 0.7041, 0.0963, 0.9158], ["O", 0.6389, 0.3773, 0.5004], ["Lu", 0.9332, 0.9281, 0.8497], ["O", 0.5921, 0.7383, 0.879], ["O", 0.0238, 0.3079, 0.8072], ["Lu", 0.4709, 0.1588, 0.6824], ["Lu", 0.0036, 0.7293, 0.5984], ["O", 0.2594, 0.8563, 0.1736], ["O", 0.0045, 0.2412, 0.0592], ["O", 0.1433, 0.6736, 0.4728], ["O", 0.3699, 0.088, 0.2584], ["Lu", 0.1938, 0.0346, 0.2342], ["Lu", 0.1843, 0.4967, 0.41], ["O", 0.3234, 0.4551, 0.5419], ["Lu", 0.7229, 0.6846, 0.7577], ["O", 0.0853, 0.376, 0.5263], ["O", 0.5243, 0.9472, 0.0558], ["Lu", 0.7388, 0.2245, 0.4756], ["O", 0.7269, 0.1446, 0.0949], ["Ca", 0.3912, 0.3497, 0.8876], ["O", 0.5134, 0.3373, 0.7305], ["Lu", 0.6621, 0.8119, 0.0409], ["Lu", 0.7062, 0.552, 0.4885], ["Lu", 0.1376, 0.2036, 0.9359], ["Ca", 0.3132, 0.8223, 0.5145], ["Lu", 0.9602, 0.6453, 0.904], ["Lu", 0.1696, 0.5153, 0.1049], ["O", 0.3107, 0.1661, 0.8159], ["O", 0.7984, 0.9367, 0.9758], ["O", 0.8225, 0.2476, 0.305], ["O", 0.1131, 0.1044, 0.5889], ["Lu", 0.4462, 0.5396, 0.6551], ["O", 0.9616, 0.9965, 0.2454], ["O", 0.8206, 0.6891, 0.0445], ["Lu", 0.015, 0.0085, 0.4392], ["O", 0.5133, 0.7138, 0.1383], ["O", 0.9976, 0.711, 0.2217], ["O", 0.6343, 0.5512, 0.6694], ["O", 0.8713, 0.1009, 0.5164], ["Ca", 0.4961, 0.8662, 0.7372], ["O", 0.8227, 0.0462, 0.7535], ["O", 0.8927, 0.7693, 0.7657], ["O", 0.2517, 0.3532, 0.0462], ["O", 0.9155, 0.8705, 0.5174], ["Lu", 0.4817, 0.0586, 0.4284], ["O", 0.0664, 0.0599, 0.8298], ["O", 0.2234, 0.0612, 0.0432], ["Lu", 0.4431, 0.8782, 0.208], ["O", 0.3803, 0.7128, 0.6631], ["O", 0.2208, 0.6735, 0.9753], ["O", 0.3681, 0.5386, 0.8273], ["O", 0.3244, 0.8893, 0.8655], ["O", 0.7973, 0.4063, 0.1111]]}, "structure_after_r2scan": {"lattice_angstrom": [[11.238, -0.111, -0.025], [-0.111, 11.621, -0.05], [-0.025, -0.05, 11.321]], "sites_fractional": [["O", 0.5284, 0.571, 0.4423], ["Lu", 0.9961, 0.2854, 0.2461], ["Lu", 0.4539, 0.3798, 0.4409], ["O", 0.1015, 0.1665, 0.3426], ["Lu", 0.4174, 0.0673, 0.9719], ["Lu", 0.5636, 0.5675, 0.2636], ["O", 0.7356, 0.88, 0.2021], ["O", 0.8397, 0.4954, 0.8212], ["Lu", 0.7753, 0.0541, 0.2358], ["O", 0.0455, 0.4624, 0.2546], ["O", 0.124, 0.8413, 0.7194], ["O", 0.3712, 0.9969, 0.6191], ["O", 0.1723, 0.9206, 0.3924], ["O", 0.3952, 0.2176, 0.517], ["Lu", 0.945, 0.172, 0.6964], ["Lu", 0.877, 0.5566, 0.1753], ["O", 0.4859, 0.2352, 0.0455], ["O", 0.7873, 0.2467, 0.8414], ["O", 0.4554, 0.8915, 0.3842], ["Lu", 0.9875, 0.445, 0.6652], ["Lu", 0.2022, 0.2394, 0.4864], ["Lu", 0.1453, 0.7521, 0.3052], ["O", 0.0026, 0.5135, 0.0217], ["O", 0.8892, 0.576, 0.5664], ["O", 0.5128, 0.389, 0.2472], ["Lu", 0.2053, 0.8641, 0.9987], ["O", 0.072, 0.5966, 0.7483], ["O", 0.6221, 0.139, 0.3187], ["O", 0.8479, 0.3142, 0.6141], ["Lu", 0.7055, 0.377, 0.7254], ["O", 0.5494, 0.0529, 0.832], ["Lu", 0.3605, 0.2819, 0.1821], ["O", 0.6486, 0.8152, 0.6451], ["Lu", 0.658, 0.2808, 0.1622], ["O", 0.6162, 0.0941, 0.5615], ["O", 0.281, 0.3546, 0.3397], ["O", 0.7407, 0.5617, 0.3064], ["Lu", 0.8966, 0.3585, 0.9526], ["Ca", 0.4368, 0.637, 0.9681], ["O", 0.2538, 0.6099, 0.2562], ["Lu", 0.9092, 0.8423, 0.1293], ["Lu", 0.7533, 0.9552, 0.5856], ["Lu", 0.2149, 0.0123, 0.7285], ["O", 0.0259, 0.8181, 0.9756], ["Lu", 0.2328, 0.6806, 0.7828], ["Lu", 0.7223, 0.0849, 0.9004], ["O", 0.6389, 0.3708, 0.5112], ["Lu", 0.9475, 0.9133, 0.8337], ["O", 0.5764, 0.7402, 0.8807], ["O", 0.0341, 0.3099, 0.8066], ["Lu", 0.4757, 0.1546, 0.6847], ["Lu", 1.0, 0.7268, 0.6013], ["O", 0.2506, 0.8595, 0.1785], ["O", 0.0109, 0.2518, 0.0654], ["O", 0.1454, 0.6807, 0.4789], ["O", 0.3528, 0.1177, 0.2741], ["Lu", 0.1889, 0.0353, 0.2357], ["Lu", 0.1864, 0.5045, 0.4139], ["O", 0.3296, 0.471, 0.5414], ["Lu", 0.7077, 0.693, 0.7587], ["O", 0.0926, 0.38, 0.5233], ["O", 0.5062, 0.9351, 0.0691], ["Lu", 0.7374, 0.2229, 0.4652], ["O", 0.7325, 0.1349, 0.0805], ["Ca", 0.3922, 0.351, 0.8811], ["O", 0.5307, 0.3176, 0.7511], ["Lu", 0.6584, 0.815, 0.0394], ["Lu", 0.7193, 0.538, 0.4921], ["Lu", 0.1405, 0.2052, 0.9378], ["Ca", 0.3125, 0.8374, 0.5137], ["Lu", 0.9487, 0.6378, 0.9005], ["Lu", 0.1691, 0.5198, 0.1089], ["O", 0.3119, 0.1702, 0.824], ["O", 0.8021, 0.9232, 0.9623], ["O", 0.8203, 0.2506, 0.2932], ["O", 0.105, 0.1084, 0.5926], ["Lu", 0.4493, 0.5703, 0.6411], ["O", 0.967, 0.9899, 0.2424], ["O", 0.8121, 0.6858, 0.0423], ["Lu", 0.0121, 0.0074, 0.4436], ["O", 0.5233, 0.6973, 0.1406], ["O", 0.9903, 0.708, 0.22], ["O", 0.6379, 0.549, 0.6714], ["O", 0.8609, 0.0957, 0.5042], ["Ca", 0.4861, 0.8744, 0.7491], ["O", 0.8269, 0.0267, 0.742], ["O", 0.8846, 0.7541, 0.7629], ["O", 0.2584, 0.3682, 0.0462], ["O", 0.9136, 0.8684, 0.523], ["Lu", 0.4745, 0.0695, 0.4171], ["O", 0.0597, 0.0676, 0.8364], ["O", 0.2271, 0.0684, 0.0491], ["Lu", 0.4363, 0.8453, 0.2106], ["O", 0.3711, 0.7293, 0.6634], ["O", 0.2408, 0.6806, 0.9763], ["O", 0.369, 0.5386, 0.8122], ["O", 0.3217, 0.9175, 0.8665], ["O", 0.7767, 0.4074, 0.094]]}, "run_times": ["r²SCAN and HSE06 on the channel's crystal in our DFT code (8 atoms): 8 s on 16 vCPUs (Intel Xeon).", "melt, quench and vibrations of the glass with PET-MAD, 6 runs (98 atoms): 849 to 3,425 s each on 4 vCPUs (AMD EPYC, Intel Xeon).", "r²SCAN relaxation of the glass in our DFT code, 6 runs (98 atoms): 200 to 2,115 s each on 16 vCPUs (AMD EPYC, Intel Xeon).", "levels of the glass in our DFT code, once with HSE06 and twice with dielectric-dependent PBE0, 6 runs (98 atoms): 679 to 1,018 s each on 16 vCPUs (AMD EPYC, Intel Xeon).", "melt and quench of the insulator on the channel with PET-MAD, 10 runs (273 atoms): 646 to 12,651 s each on 16 vCPUs (AMD EPYC, Intel Xeon).", "r²SCAN relaxation of the stack in our DFT code, 10 runs (369 atoms): 258 to 908 s each on 16 vCPUs (AMD EPYC, Intel Xeon)."]}